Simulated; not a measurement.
{"formula": "LaYTe3", "space_group": "Pnma", "property": "effective masses", "method": {"name": "r²SCAN+rVV10 without spin–orbit coupling or phonons, as the bare bands' conductivity masses, averaged over each edge's carriers at 300 K", "program": "The DFT code and BoltzTraP2 26.3.1"}, "notes": ["A carrier's mass is the harmonic mean over directions.", "The distance to the next band is the least at one k-point, among the states within 0.1 eV of the edge.", "Spin–orbit coupling on its heavy atoms can change the masses markedly.", "Coordinates of k are in the reciprocal axes of the conventional cell.", "The remaining notes are on the crystal's structure and ground state.", "The ground state's band edges weren't searched for again with spin–orbit coupling, so its gap with that may be too wide. The ground state's two gaps alone don't show whether spin–orbit coupling has inverted the bands.", "With spin–orbit coupling a gap in r²SCAN+rVV10 is usually too narrow, unless the bands are inverted, so it needn't be nearer the real one than the gap without."], "caution": "Some of these results are doubtful; see the notes after them.", "structure": {"cell": {"a": 8.329, "b": 4.468, "c": 17.346}, "sites": [["La", "4c", 0.1356, 0.25, 0.1998], ["Y", "4c", 0.2711, 0.25, 0.9575], ["Te", "4c", 0.0066, 0.25, 0.3947], ["Te", "4c", 0.1555, 0.25, 0.7848], ["Te", "4c", 0.378, 0.25, 0.5614]], "relaxed_in": "r²SCAN+rVV10", "starting_structure": "a calculated one from the Alexandria database"}, "values": {"electron_mass_mₑ": 0.39, "electron_masses_by_direction_mₑ": {"along b": 0.33, "along c": 0.39, "along a": 0.46}, "electron_density_of_states_mass_mₑ": 0.38, "effective_density_of_conduction_states_at_300_K_per_cm3": 5.9e+18, "conduction_bottom_at": "Γ", "distance_to_the_next_conduction_band_eV": 0.43, "hole_mass_mₑ": 0.68, "hole_masses_by_direction_mₑ": {"along a": 0.5, "along b": 0.69, "along c": 1.0}, "hole_density_of_states_mass_mₑ": 1.3, "effective_density_of_valence_states_at_300_K_per_cm3": 3.6e+19, "valence_top_at": "near k = (0.43, 0, 0)", "distance_to_the_next_valence_band_eV": 0.0}, "ground_state": {"method": "r²SCAN+rVV10", "program": "dft", "energy_above_hull_meV_per_atom": 12, "magnetic_order": "none"}, "notes_on_the_results": {"notes": ["With spin–orbit coupling the valence top is at Γ, so the holes' masses may differ from these.", "The remaining notes are on the crystal's structure and ground state.", "Another structure of this formula, one from Alexandria in space group Cmcm, lies 7 meV per atom below the crystal.", "In r²SCAN+rVV10, a gap as narrow as this crystal's is often half the real one, or less."], "on_the_method": {"known_error": "Spin–orbit coupling takes much of this crystal's gap, so these masses can be far off, which our tests don't cover."}}, "run_times": {"this_property": ["r²SCAN+rVV10 single point with band energies, 6 runs (20 atoms, 36 k-points): from 16 s (bands at 24 k-points) to 72 s (bands at 320 k-points) on 16 vCPUs (AMD EPYC), summing to 5.1 min.", "BoltzTraP2, band interpolation and Boltzmann transport (20 atoms, 6 bands, 539 irreducible k-points): 11 s on 4 vCPUs (AMD EPYC).", "Together these used 82 vCPU-minutes."]}}